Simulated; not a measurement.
{"formula": "Mg14TiVO16", "space_group": "Pmmm", "property": "relaxed structure and formation energy", "method": {"name": "r²SCAN+U (U = 1.4 eV on Ti and 1 eV on V)", "program": "dft", "known_error": "On oxides and halides with a U in our tests, it missed measured formation enthalpies by 0.03 eV per atom and volumes by 1% on average. Its competing phases and elements may have used any of our builds. Put on one zero, their energies agreed within 0.13 meV per atom in nine of ten, but about one magnetic run in fifty ended in another state."}, "notes": ["A learned potential took the relaxation's first steps, and DFT finished it. No distortion of lower symmetry was looked for, except any that an order of spins or orbitals brings, so the crystal may be unstable against one.", "The hull is built from a list of measured and predicted phases of these elements, in the same method. Most of those were relaxed by a learned potential and then loosely by DFT, which in a few left the potential's cell as it was.", "The energies of the metals with a U, and of O₂, F₂ and Cl₂, each have a shift that is fitted to measured formation enthalpies.", "A label such as Mg1 counts that element's sites, in the structure's order.", "The formation energy is relative to hcp Mg, Ti's fitted energy, V's fitted energy and O₂'s fitted energy.", "In our tests on oxides, the gap in r²SCAN with a U missed measured ones by 0.5 eV on average, and was about as often too wide as too narrow.", "r²SCAN+U can choose the wrong magnetic order, or give one to a crystal that really has none."], "caution": "Some of these results are doubtful; see the notes after them.", "structure": {"cell": {"a": 4.229, "b": 8.49, "c": 8.457}, "sites": [["Mg", "1a", 0, 0, 0], ["Mg", "1c", 0, 0, 0.5], ["Mg", "2o", 0.5, 0.2474, 0], ["Mg", "2p", 0.5, 0.2483, 0.5], ["Mg", "2s", 0.5, 0, 0.2499], ["Mg", "2t", 0.5, 0.5, 0.2531], ["Mg", "4u", 0, 0.2478, 0.2494], ["Ti", "1e", 0, 0.5, 0], ["V", "1g", 0, 0.5, 0.5], ["O", "1b", 0.5, 0, 0], ["O", "1d", 0.5, 0, 0.5], ["O", "1f", 0.5, 0.5, 0], ["O", "1h", 0.5, 0.5, 0.5], ["O", "2m", 0, 0.2387, 0], ["O", "2n", 0, 0.2452, 0.5], ["O", "2q", 0, 0, 0.2516], ["O", "2r", 0, 0.5, 0.2506], ["O", "4v", 0.5, 0.2511, 0.2503]], "relaxed_in": "r²SCAN+U (U = 1.4 eV on Ti and 1 eV on V)", "before_relaxation": {"source": "a calculated one from the Alexandria database", "space_group": "Pmmm", "cell": {"a": 4.274, "b": 8.571, "c": 8.591}, "sites": [["Mg", "1a", 0, 0, 0], ["Mg", "1c", 0, 0, 0.5], ["Mg", "2o", 0.5, 0.2476, 0], ["Mg", "2p", 0.5, 0.2486, 0.5], ["Mg", "2s", 0.5, 0, 0.2503], ["Mg", "2t", 0.5, 0.5, 0.2513], ["Mg", "4u", 0, 0.2485, 0.2502], ["Ti", "1e", 0, 0.5, 0], ["V", "1g", 0, 0.5, 0.5], ["O", "1b", 0.5, 0, 0], ["O", "1d", 0.5, 0, 0.5], ["O", "1f", 0.5, 0.5, 0], ["O", "1h", 0.5, 0.5, 0.5], ["O", "2m", 0, 0.2437, 0], ["O", "2n", 0, 0.2445, 0.5], ["O", "2q", 0, 0, 0.2502], ["O", "2r", 0, 0.5, 0.2504], ["O", "4v", 0.5, 0.2507, 0.2499]]}}, "values": {"formation_energy_eV_per_atom": -2.934, "energy_above_hull_meV_per_atom": 49, "band_gap_eV": 1.44, "density_g_per_cm3": 3.8, "volume_Å3_per_atom": 9.49, "magnetic_order": "antiferromagnetic", "kind_of_order_is_decided_in_this_method": true, "net_moment_μB_per_formula_unit": 0.0, "dimensions_of_bonding": 3, "is_polar": false, "nearest_neighbours_Å": {"Mg–O": 2.03, "Ti–O": 2.11, "V–O": 2.11}, "neighbours": {"Mg1, Mg2 and Mg6": "6 O at 2.03 to 2.14 Å [MgO₆ octahedron]", "Mg3, Mg4, Mg5 and Mg7": "6 O at 2.10 to 2.14 Å [MgO₆ octahedron]", "Ti": "6 O (2 at 2.11, 2 at 2.12 and 2 at 2.22 Å) [TiO₆ octahedron]", "V": "6 O (4 at 2.11 and 2 at 2.16 Å) [VO₆ octahedron]", "O1, O2, O7 and O9": "6 Mg at 2.10 to 2.13 Å", "O3": "2 Ti at 2.11 Å and 4 Mg at 2.14 Å", "O4": "4 Mg (2 at 2.09 and 2 at 2.14 Å) and 2 V at 2.11 Å", "O5": "5 Mg (1 at 2.03, 2 at 2.11 and 2 at 2.12 Å) and 1 Ti at 2.22 Å", "O6": "5 Mg (1 at 2.08, 2 at 2.11 and 2 at 2.12 Å) and 1 V at 2.16 Å", "O8": "1 V at 2.11 Å, 4 Mg (2 at 2.11 and 2 at 2.14 Å) and 1 Ti at 2.12 Å"}, "shortest_distances_of_other_pairs_Å": {"Mg–V": 2.97, "Mg–Mg": 2.98, "Mg–Ti": 3.01}, "lowest_mixture_of_other_formulas": [{"formula": "MgO", "space_group": "Fm-3m", "share_of_atoms": 0.812, "formation_energy_eV_per_atom": -3.047, "structure_is_from": "the Materials Project"}, {"formula": "MgTiO3", "space_group": "R-3", "share_of_atoms": 0.156, "formation_energy_eV_per_atom": -3.251, "structure_is_from": "the Materials Project"}, {"formula": "V", "share_of_atoms": 0.031}], "energy_above_that_mixture_meV_per_atom": 49}, "notes_on_the_results": {"notes": ["Through its 6 O, each Mg shares edges with 8 to 12 Mg, 0 to 2 Ti and 0 to 2 V, and corners with 4 to 6 Mg (Mg–O–Mg 176 to 180°), 0 to 2 Ti and 0 to 2 V. Through its 6 O, Ti shares edges with 12 Mg, and corners with 2 Mg, 2 Ti (Ti–O–Ti 180°) and 2 V. Through its 6 O, V shares edges with 12 Mg, and corners with 2 Mg, 2 Ti and 2 V (V–O–V 180°).", "Another structure of this formula, one from the Materials Project in space group P4/mmm, is level with the crystal, and has nearly the same volume.", "The lowest calculated mixture of competing phases rests on the fitted energy of V, with which that metal's compounds are usually off by 0.1 eV for each of its atoms, and seldom by over 0.3. Alloys and other metal-rich compounds of V are left out in r²SCAN+U, and one of them might lower the mixture.", "Occupations of the d shells' natural orbitals, out of 1 for each spin, with U = 1.4 eV on Ti and 1 eV on V: Ti, majority 0.98 × 2, 0.17, 0.14, 0.08 and minority 0.15, 0.13, 0.08, 0.07, 0.06; V, majority 0.99 × 2, 0.98, 0.16 × 2 and minority 0.14, 0.13, 0.06 × 3.", "The electrons with a U may settle in several states, and this is the lowest that a search found in this cell.", "Whether the band gap is direct is left open, since the calculated cell, of 64 atoms, is nearly 32 copies of a smaller one, whose bands it folds together."]}, "run_times": {"relaxation_and_ground_state": ["The learned potential PET-OMat, first guess at the structure, which DFT may not use (32 atoms): 8 s on 4 vCPUs (Intel Xeon).", "r²SCAN+U single point, 3 runs (32 atoms): from 21 s (72 k-points, light settings) to 32 s (32 k-points, spin-polarised) on 4 vCPUs (AMD EPYC), summing to 84 s.", "r²SCAN+U single point, 22 runs (spin-polarised): from 19 s (64 atoms, 3×3×3 k-mesh, light settings) to 1.9 min (128 atoms, 18 k-points, light settings) on 16 vCPUs, summing to 17 min.", "r²SCAN+U search for the lowest filling of the orbitals, 2 runs (spin-polarised, light settings): 89 s (64 atoms, 4 k-points) and 5.4 min (32 atoms, 8 k-points) on 4 vCPUs (AMD EPYC).", "r²SCAN+U relaxation, 3 runs (spin-polarised): from 49 s (32 atoms, 72 k-points, 6 steps) to 58 s (32 atoms, 72 k-points, 4 steps) on 16 vCPUs (AMD EPYC), summing to 2.7 min.", "r²SCAN+U single point with band energies, 2 runs (64 atoms, 96 k-points, spin-polarised): 40 s (bands at 8 k-points) and 85 s (bands at 42 k-points) on 16 vCPUs.", "Together these used 6.5 vCPU-hours."]}}